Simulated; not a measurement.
{"formula": "BaLu2O4", "space_group": "Pnma", "property": "point defect", "of": {"defect": "Lu vacancy", "site": ["Lu", "4c", 0.0724, 0.25, 0.3897]}, "method": {"name": "r²SCAN supercell at one k-point, searched from several starting structures in PBEsol, corrected for its size, and set against HSE06's band edges", "program": "VASP 6.6.1, with our DFT code for the band edges and the permittivity, and pydefect 0.10.1 for the correction"}, "notes": ["Only the nearest neighbours are listed, so longer bonds may be left out. An element's sites are numbered in the order in which the structure lists them.", "The remaining notes are on the crystal's structure and ground state.", "The gap in r²SCAN is typically 20 to 30% too narrow, by our tests."], "caution": "Some of these results are doubtful; see the notes after them.", "structure": {"cell": {"a": 10.299, "b": 3.379, "c": 11.93}, "sites": [["Ba", "4c", 0.2463, 0.25, 0.1499], ["Lu", "4c", 0.0724, 0.25, 0.3897], ["Lu", "4c", 0.0782, 0.25, 0.8921], ["O", "4c", 0.07, 0.25, 0.5738], ["O", "4c", 0.2908, 0.25, 0.8461], ["O", "4c", 0.3866, 0.25, 0.5179], ["O", "4c", 0.4804, 0.25, 0.2825]], "relaxed_in": "r²SCAN", "starting_structure": "a calculated one from the Materials Project"}, "values": {"stable_charges": null, "transition_levels": null, "formation_energy_with_fermi_level_at_valence_band_top_eV": null, "formation_energy_with_fermi_level_in_mid_gap_eV": null}, "ground_state": {"method": "r²SCAN", "program": "our DFT code", "energy_above_hull_meV_per_atom": 0, "magnetic_order": "none"}, "notes_on_the_results": {"notes": ["Charges from +3 to −3 were calculated, in a supercell of 84 atoms whose images lie 10.1 Å apart. There, at one mean-value k-point, away from Γ, VASP relaxed 92 defect structures with PBEsol, and then, with r²SCAN, the best at each charge that the defect held. A relaxation stops, often at its first step in the second functional, once it is predicted to gain under 4 meV more in the first or 8 meV in the second, and that gain is counted. One that runs out of steps may have up to 50 meV left. The size correction (after Kumagai and Oba) uses a static permittivity of 16.3 to 18.8 by axis. Each of two sites of Lu had its own search through the charges. The numbers here are for the site Lu1, on which the defect costs least in PBEsol at a charge of −3.", "The band edges are HSE06's, by our DFT code, 4.7 eV apart. Aligned by the mean electrostatic potential, HSE06's valence-band top lies 0.92 eV below r²SCAN's, and its conduction-band bottom 0.28 eV above r²SCAN's, whose gap is 3.50 eV with the supercell's settings. Unless it is said below, a deep level stays put while those edges move, so its depth changes by that edge's shift.", "The defect's levels aren't settled, since r²SCAN puts Lu's 4f levels so high that they make much of the valence-band top, and would take a hole that belongs elsewhere.", "What follows is what came out all the same, and none of it is settled. As the Fermi level rises through the gap, the defect's charge goes from +2 to +1, then −1, then −2, then −3. (+2/+1) lies 0.10 eV above the valence-band top and 4.59 eV below the conduction-band bottom. (+1/−1) lies 0.93 eV above the valence-band top and 3.76 eV below the conduction-band bottom. It takes more than one electron at once (negative U), and there the charge 0 lies 0.46 eV higher. (−1/−2) isn't settled: it comes out 0.94 eV above the valence-band top and 3.75 eV below the conduction-band bottom, but would move towards the trapped hole's level by as much as that one is too deep. The crossing (−1/−3) doesn't depend on that, and lies 1.33 eV above the valence-band top. (−2/−3) lies 1.71 eV above the valence-band top and 2.98 eV below the conduction-band bottom: its hole traps itself on a single O (one with 2 Ba and 2 Lu neighbours). That comes from the closed shell's own orbital, counted from the band edge, which avoids the self-interaction that spreads such a carrier. This level moves with that edge, so HSE06's shift is no part of its depth.", "At a charge of −3, its 6 nearest O (at first 2.20 to 2.28 Å away) move about 0.3 Å outwards. At a charge of −1, its 6 nearest O (at first 2.20 to 2.28 Å away) move by up to 0.4 Å outwards and 0.6 Å inwards, and two O have formed a bond of 1.53 Å. At a charge of +1, one O atom nearby moves 2.0 Å, into the empty site, and then has 2 O at 1.49 Å. At a charge of +2, with one unpaired electron and 70% of the atoms' spin on two O, its 6 nearest O (at first 2.20 to 2.28 Å away) move by up to 0.4 Å outwards and 0.5 Å inwards, and 4 atoms have between them formed 2 O–O bonds of 1.40 to 1.49 Å. At a charge of −2 the defect has the trapped hole. 74% of its orbital is on one O. The O's 2 bonds to Lu, of 2.17 Å, lengthen by 0.10 Å, and its 2 bonds to Ba, of 2.62 Å, lengthen by 0.09 Å.", "At a charge of +3 it can rearrange, but the best such structure that was found misses being stable by 0.01 eV where it comes nearest: one O atom nearby moves 1.4 Å towards the site, and then has 1 O at 1.40 Å, while one other O atom moves 1.1 Å, and 4 atoms have between them formed 2 O–O bonds of 1.39 Å.", "Formation energy, not settled: 1.57 eV with the Fermi level in mid-gap (4.00 eV at the valence-band top and −5.47 eV at the conduction-band bottom), under the conditions of growth that favour the defect most, with a chemical potential, counted from the element at 0 K, of −8.01 eV for Lu, in equilibrium with O₂ gas at 1000 K and 1 bar and solid Ba₃Lu₄O₉ from the Materials Project. Under the conditions that favour it least, it costs 6.96 eV more. Where the energy is below zero, the defect would form until it had moved the Fermi level.", "At a charge of −2 the defect can capture an electron from the conduction-band bottom, which frees 2.98 eV. Its luminescence isn't settled, since its levels aren't, so these numbers are only for information. The atoms then move, by 2.9 amu^½ Å in mass-weighted distance, and give 0.85 eV to phonons, so the emission peaks at 2.13 eV. Of that relaxation, 0.25 eV is the correction for the cell's size, mostly for the ions' polarisation beyond it. The motion and its forces are only those within the cell. By the forces that set off that motion, the phonons' mean energy is 44 meV, and so the Huang–Rhys factor is 19. That makes the band 0.46 eV wide at half its height in the cold, and 0.55 eV at 300 K. The two states' parabolas cross 1.3 eV up, which is the classical barrier to capture without light. Any error in HSE06's gap passes into these energies.", "At a charge of −1 or above, the vacancy's holes can bond the anions around it in many ways. So further starting structures brought those anions together, or moved one towards the empty site. The most promising new structures, if any, were also relaxed in r²SCAN, and count where it finds them clearly lower. A still lower one isn't ruled out. That near the valence-band top, and at so high a charge, (+2/+1) may not lie in the gap at all, given the error of the correction for the cell's size.", "The levels on the other site are only for information, and are from r²SCAN's energies, counted from HSE06's valence-band top. On Lu2 it costs 0.78 eV more in mid-gap, and has (+1/−2) unsettled at 1.00 eV; (−2/−3) at 1.66 eV, though that isn't settled. On Lu2 the levels aren't settled, since r²SCAN puts Lu's 4f levels so high that they make much of the valence-band top, and would take a hole that belongs elsewhere. So a lower state on another site may have been missed.", "The remaining notes are on the crystal's structure and ground state.", "Learned potentials relaxed some other structures of this formula and put them higher, and DFT didn't calculate them, so one may still be lower."], "on_the_method": {"known_error": "This sort of defect wasn't checked systematically, but donors' levels deeper than 0.1 eV were 0.4 eV from measured ones on average, and anion vacancies' 0.6 eV; formation energies were 0.5 eV off for Schottky and Frenkel pairs, nearly all in halides, and a like calculation of neutral oxygen vacancies was 0.8 eV off."}}, "run_times": {"this_property": ["Our DFT code, r²SCAN single point (28 atoms, 24 k-points): 40 s on 4 vCPUs (Intel Xeon Platinum 8259CL).", "Our DFT code, HSE06 single point with band energies (28 atoms, 12 k-points, bands at 3 k-points): 2.3 min on 16 vCPUs (AMD EPYC).", "Our DFT code, r²SCAN single point with band energies (28 atoms, 48 k-points, bands at 4 k-points): 24 s on 4 vCPUs (AMD EPYC 9R45).", "Our DFT code, r²SCAN DFPT Γ-point phonons, permittivity and Born charges with their ground state (28 atoms, 24 k-points, further k-points of its own for the field's response): 7 s on one H100 GPU.", "pydefect, finite-size charge corrections, 110 runs: 2 to 9 s each on 4 vCPUs, summing to 4.8 min.", "Its runs, timed or not, include those on the perfect crystal, and any on an element, but not those behind its hull of competing phases."]}}